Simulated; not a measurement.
{"formula": "MgMnO3", "space_group": "Pnma", "property": "refractive index and optical absorption", "method": {"name": "r²SCAN+U by independent particles, moved to HSE06's gap, without excitons, local fields, phonons or spin–orbit coupling", "program": "dft", "known_error": "We have no test on magnets, and in our tests on 54 other crystals with direct gaps over 1.2 eV, it missed the refractive index measured below the gap by 3% on average."}, "notes": ["In a magnet one shift for all transitions is crude, and those within an ion's own shell, which colour many such crystals, are missing.", "The onsets share the error of HSE06's gap. In our tests on 44 magnetic insulators of 3d metals, HSE06 missed the measured gap, mostly an edge of absorption, by 0.7 eV on average, and was usually too wide.", "Coordinates of k are in the reciprocal axes of the conventional cell.", "The remaining notes are on the crystal's structure and ground state.", "In our tests on oxides, the gap in r²SCAN with a U missed measured ones by 0.5 eV on average, and was about as often too wide as too narrow.", "r²SCAN+U can choose the wrong magnetic order, or give one to a crystal that really has none."], "caution": "The crystal's structure or ground state is in some doubt; see the notes after the results.", "structure": {"cell": {"a": 5.142, "b": 7.192, "c": 4.923}, "sites": [["Mg", "4c", 0.0652, 0.25, 0.4815], ["Mn", "4a", 0, 0, 0], ["O", "4c", 0.4469, 0.25, 0.6253], ["O", "8d", 0.194, 0.5648, 0.6882]], "relaxed_in": "r²SCAN+U (U = 1.7 eV on Mn)", "starting_structure": "a calculated one from the Materials Project"}, "values": {"refractive_index_at_long_wavelengths": 2.5, "electronic_permittivity": 6.26, "refractive_index_at_589_nm": 2.73, "refractive_index_at_589_nm_by_polarisation": {"along a": 2.74, "along b": 2.8, "along c": 2.64}, "birefringence_at_long_wavelengths": 0.09, "birefringence_at_589_nm": 0.162, "abbe_number": null, "onset_of_direct_absorption_at_1_per_μm_eV": 2.82, "onset_above_band_gap_eV": 0.3, "onset_of_direct_absorption_at_10_per_μm_eV": 2.98, "direct_absorption_at_589_nm_per_μm": 0, "efficiency_of_an_ideal_solar_cell_0.5_μm_thick_by_direct_absorption_percent": 6.6}, "ground_state": {"method": "r²SCAN+U", "program": "dft", "energy_above_hull_meV_per_atom": 71, "magnetic_order": "antiferromagnetic"}, "notes_on_the_results": {"notes": ["Every transition is moved up by 1.01 eV, which makes the least direct gap 2.72 eV, as in HSE06. The band gap in HSE06 is 2.52 eV, and without phonons nothing is absorbed between the two.", "The transition across r²SCAN+U's least direct gap, at a point near k = (0.38, 0, 0.45), is weak: its Kane energy 2|p|²/m is 0.03 eV, as a mean over polarisations (0.00 along a, 0.10 along b and 0.00 along c). No transition at that point up to 3.0 eV higher has a mean Kane energy of 1 eV.", "Some polarisation reaches 1 per μm at 2.74 eV, and at 2.99 eV all of them do, a spread of 0.25 eV. By axis, it is first reached at 2.99 eV along a, 2.74 eV along b and 2.99 eV along c.", "Up to 10 eV, the mean ε₂, smoothed by 0.1 eV, has a peak of 9.2 at 4.9 eV.", "The mean index rises by 0.2439 from 656 to 486 nm, for an Abbe number of 7.1, which doesn't count, since the crystal absorbs at or near those wavelengths.", "Sunlight (AM1.5G) offers 6.0 mA/cm² above the band gap of 2.52 eV, of which a film 500 nm thick on a mirror, with no reflection at its front, absorbs 3.2 by direct transitions. With only the radiative loss of a perfect absorber with that gap, a film's efficiency would be 6.6%.", "The remaining notes are on the crystal's structure and ground state.", "The crystal lies 71 meV per atom above another structure of this formula, one from the Materials Project in space group R-3."]}, "run_times": {"this_property": ["HSE06 single point with band energies (20 atoms, 54 k-points, bands at 8 k-points, spin-polarised): 49 s on 16 vCPUs (AMD EPYC).", "r²SCAN+U single point with independent-particle optics (20 atoms, 216 k-points, 153 bands, k·p interpolation between the k-points, spin-polarised): 82 s on 16 vCPUs (AMD EPYC).", "r²SCAN+U single point with independent-particle optics (20 atoms, 216 k-points, 1 k-point for the optics, 47 empty bands, spin-polarised): 44 s on 16 vCPUs (AMD EPYC).", "Together these used 47 vCPU-minutes."]}}